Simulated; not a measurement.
{"material": "amorphous Ge₂₃Te₇₇", "family": "selector and phase-change alloys", "design": {"base": "Te", "second": "Ge", "second_percent": 23, "third": null, "third_percent": 0, "fourth": null, "fourth_percent": 0}, "nominal_atomic_percent": {"Ge": 23.0, "Te": 77.0}, "method": "One cell of this glass, which learned potentials quenched from the melt and DFT then relaxed. One cell's values scatter about the glass's. The melts were cooled under a load, which was chosen to bring six trial glasses near their measured densities. So fast a quench leaves more disorder than a real glass has, and the composition may really crystallise or unmix. VASP then calculated the cells in r²SCAN+rVV10 at one k-point, without spin. A cell counts as relaxed if no force is over 0.15 eV/Å. A learned potential proposes how the ions follow a strain or a field, and directions in which it slides are pinned. That can leave one cell's modulus a fifth too high. The moduli are Voigt's averages, an upper bound. Neighbours are counted within 0.4 Å of the sum of their covalent radii but not across four-membered rings, and their means are over the atoms. The mean bond length averages each kind of bond's median. The formation energy is from the elements' crystals and molecules, whose runs had their own cutoff and k-meshes, with no correction. The electrons' responses are plain r²SCAN's. The spectrum is of independent electrons on a finer mesh, with the empty bands raised by HSE06's shift. Tauc's line is fitted where α is 100,000 to 400,000 per cm. The index is at 1550 nm, from that spectrum alone. The index leaves out the defects' absorption, below the Tauc gap or under 0.25 eV in r²SCAN. A nearly gapless cell's index can be a fifth from the others'.", "check_against_measurements": {"summary": "Against measurements on chalcogenide films and glasses, this method's mean error, and its root-mean-square error in a change, were: density 3% low and 4% (32 cases, and 1 with no value); Young's modulus 14% low and 20% (32 cases); index 7% high and 11% (18 cases); dielectric constant κ 4% high and 24% (8 cases, and 2 with no value); Tauc gap 22% low and 29% (27 cases). Over amorphous materials of all sorts, they were 1% high and 2% for 50 bond lengths, and 1% high and 13% for 53 coordination numbers. Between like materials the Tauc gap did no better than predicting no change. There were too few cases to judge dielectric constant κ. No formation energy or thermal conductivity was compared.", "properties": {"density": {"bar": "met", "least_change_taken_as_resolved": "10%"}, "Young's modulus": {"bar": "missed, with an error in a change of 20%, against a bar of 13% and 44% for predicting no change", "least_change_taken_as_resolved": "22%"}, "refractive index": {"bar": "missed, with an error in a change of 11%, against a bar of 3.5% and 22% for predicting no change", "least_change_taken_as_resolved": "13%"}, "mean bond length": {"bar": "missed, with an error in a change of 2.7% among films, against a bar of 2% and 22% for predicting no change", "least_change_taken_as_resolved": "4%"}, "mean coordination number": {"bar": "missed, with an error in a change of 13% (15% among films), against a bar of 10% and 69% for predicting no change", "least_change_taken_as_resolved": "17%"}}, "failed": {"Tauc gap, between like materials": "an error in a change of 29%, against a bar of 9% and 24% for predicting no change"}}, "atoms_in_the_cell": {"Ge": 23, "Te": 77}, "density_g_per_cm3": 5.529, "youngs_modulus_gpa": 19.566, "mean_coordination": 2.6, "mean_bond_length_angstrom": 2.721, "formation_energy_ev_per_atom": 0.085, "refractive_index": 4.429, "bulk_modulus_gpa": 17.126, "shear_modulus_gpa": 7.47, "hse06_gap_between_levels_at_gamma_ev": 0.258, "failures": ["It gave no response to a field. Its gap in r²SCAN is under 0.25 eV, which is too narrow for a finite field."], "structure_from_the_learned_potential": {"cubic_cell_side_angstrom": 14.964, "positions_angstrom": {"Ge": [[5.391, 11.22, 2.784], [2.176, 5.549, 13.049], [5.125, 12.379, 14.35], [7.194, 7.353, 2.244], [9.181, 3.604, 0.334], [12.86, 9.581, 5.547], [13.515, 6.888, 2.192], [2.409, 11.811, 1.643], [11.502, 9.668, 11.972], [3.798, 5.961, 3.979], [0.69, 13.425, 8.063], [5.123, 0.361, 5.913], [5.045, 3.526, 1.717], [8.303, 12.031, 12.646], [1.925, 13.342, 12.754], [6.064, 8.219, 12.866], [13.462, 6.531, 13.217], [8.549, 11.376, 1.296], [6.18, 3.364, 3.872], [6.37, 3.772, 12.561], [6.479, 5.971, 13.848], [11.525, 9.734, 1.529], [3.883, 6.371, 9.842]], "Te": [[4.247, 14.723, 13.129], [12.036, 3.524, 2.776], [12.031, 7.25, 6.392], [4.776, 4.27, 5.865], [12.541, 4.436, 9.992], [14.474, 1.304, 4.729], [8.334, 4.689, 3.368], [2.572, 1.002, 5.509], [6.809, 1.467, 7.593], [6.813, 0.84, 3.958], [13.493, 14.051, 11.254], [14.491, 8.504, 14.571], [9.428, 9.875, 13.573], [1.236, 5.493, 0.514], [6.105, 9.72, 0.754], [14.09, 2.742, 8.495], [10.459, 0.159, 5.252], [6.68, 2.338, 0.074], [12.389, 4.672, 14.787], [14.779, 5.18, 3.899], [13.133, 14.039, 8.433], [12.953, 1.029, 2.136], [11.591, 13.298, 14.528], [13.125, 8.296, 8.927], [0.443, 14.541, 14.698], [2.971, 2.183, 2.327], [2.44, 4.212, 9.458], [0.925, 12.392, 5.689], [9.566, 8.962, 3.332], [3.529, 3.425, 12.53], [7.28, 12.88, 8.083], [1.591, 7.057, 5.023], [4.383, 13.532, 1.978], [9.765, 12.97, 10.738], [13.09, 13.742, 5.307], [11.104, 11.453, 5.817], [3.127, 10.132, 3.577], [14.766, 10.046, 7.249], [5.934, 11.231, 11.803], [2.958, 8.058, 8.062], [11.169, 12.342, 2.145], [9.898, 3.952, 9.012], [7.665, 11.738, 3.893], [11.276, 7.092, 11.953], [11.584, 2.621, 5.623], [8.805, 6.351, 14.952], [10.569, 0.771, 0.463], [3.469, 7.747, 12.127], [13.828, 9.472, 3.13], [6.918, 6.768, 6.59], [9.338, 3.789, 12.546], [7.165, 10.126, 8.949], [0.639, 0.833, 11.551], [8.776, 8.785, 7.103], [11.171, 6.618, 3.55], [2.196, 0.607, 8.241], [7.561, 7.55, 10.747], [13.716, 2.661, 13.264], [3.613, 10.531, 9.102], [11.35, 10.506, 9.532], [6.3, 5.215, 9.898], [5.449, 1.886, 9.89], [0.118, 12.914, 1.982], [2.546, 10.91, 14.179], [4.845, 6.057, 0.977], [5.037, 12.778, 6.403], [7.736, 13.547, 14.698], [9.889, 1.2, 9.281], [5.459, 8.053, 4.587], [9.24, 4.311, 6.054], [0.643, 4.787, 7.286], [13.751, 10.631, 12.917], [5.582, 13.916, 10.716], [1.232, 11.704, 10.011], [9.827, 1.099, 12.129], [0.921, 2.663, 0.238], [0.203, 5.88, 11.328]]}}, "structure_relaxed_by_dft": {"cubic_cell_side_angstrom": 15.114, "positions_angstrom": {"Ge": [[5.466, 11.404, 2.759], [2.293, 5.66, 13.299], [5.244, 12.518, 14.451], [7.271, 7.489, 2.252], [9.468, 3.701, 0.086], [12.845, 9.579, 5.747], [13.595, 7.037, 2.353], [2.493, 12.045, 1.602], [11.676, 9.7, 12.199], [3.762, 6.129, 3.869], [0.54, 13.498, 8.041], [5.206, 0.375, 5.906], [5.12, 3.545, 1.597], [8.408, 12.128, 12.768], [2.107, 13.566, 12.681], [6.249, 8.364, 12.925], [13.822, 6.622, 13.621], [8.568, 11.55, 1.319], [6.173, 3.459, 3.802], [6.431, 3.972, 12.705], [6.592, 6.137, 14.019], [11.693, 9.671, 1.514], [3.967, 6.575, 9.904]], "Te": [[4.421, 14.883, 13.209], [12.07, 3.463, 2.963], [12.019, 7.227, 6.589], [4.636, 4.354, 5.725], [12.574, 4.182, 10.0], [14.479, 1.11, 4.893], [8.367, 4.784, 3.366], [2.68, 0.92, 5.427], [6.586, 1.792, 7.666], [6.899, 0.963, 3.989], [13.809, 14.374, 11.259], [14.594, 8.799, 14.935], [9.548, 9.969, 13.757], [1.211, 5.621, 0.611], [6.214, 9.856, 0.743], [14.384, 2.807, 8.387], [10.398, 15.058, 5.42], [6.89, 2.461, 15.096], [12.441, 4.793, 0.041], [14.893, 5.375, 4.089], [13.166, 14.338, 8.496], [13.237, 1.062, 2.281], [11.941, 13.497, 14.774], [13.166, 8.203, 9.08], [0.557, 14.707, 14.575], [3.06, 2.128, 2.112], [2.618, 4.308, 9.694], [0.707, 12.31, 5.721], [9.686, 8.975, 3.32], [3.654, 3.472, 12.964], [7.423, 13.022, 8.14], [1.612, 7.255, 5.005], [4.518, 13.736, 1.93], [9.953, 13.035, 10.909], [12.99, 13.646, 5.422], [11.065, 11.436, 6.118], [3.19, 10.343, 3.539], [14.855, 9.957, 7.386], [5.999, 11.348, 11.953], [2.894, 8.307, 8.181], [11.19, 12.314, 2.038], [10.081, 3.627, 8.925], [7.749, 11.865, 3.918], [11.645, 7.118, 12.232], [11.621, 2.412, 5.693], [8.938, 6.402, 0.023], [10.748, 0.756, 0.472], [3.627, 7.837, 12.253], [13.86, 9.636, 3.309], [6.784, 6.801, 6.658], [9.44, 3.765, 12.502], [7.272, 10.305, 9.038], [0.952, 0.819, 11.545], [8.641, 8.863, 7.077], [11.238, 6.653, 3.674], [2.221, 0.378, 8.142], [7.756, 7.638, 10.811], [13.585, 2.862, 13.594], [3.463, 10.811, 9.286], [11.482, 10.493, 9.732], [6.355, 5.386, 10.006], [5.216, 1.883, 10.01], [0.149, 13.088, 1.76], [2.752, 11.081, 14.291], [4.92, 6.125, 0.971], [5.265, 12.924, 6.371], [7.878, 13.713, 14.835], [9.815, 0.917, 9.447], [5.497, 8.12, 4.547], [9.303, 4.197, 5.963], [0.89, 4.881, 7.521], [13.882, 10.756, 13.098], [5.637, 14.075, 10.737], [0.988, 11.833, 10.139], [9.828, 1.0, 12.282], [0.812, 2.874, 0.198], [0.277, 5.839, 11.633]]}}, "run_times": ["melt and quench on a learned NEP in LAMMPS, and an anneal on PET-MAD-S 1.6, 6 runs (100 atoms): 616 to 1,062 s each on 4 vCPUs (AMD EPYC, Intel Xeon).", "r²SCAN+rVV10 relaxation in VASP, 6 runs (100 atoms): 831 to 1,901 s each on 16 vCPUs (AMD EPYC, Intel Xeon).", "r²SCAN response to a field in VASP (100 atoms): 5,126 s on 16 vCPUs (AMD EPYC).", "r²SCAN+rVV10 force constants in VASP (100 atoms): 634 s on 16 vCPUs (Intel Xeon).", "r²SCAN+rVV10 elastic constants in VASP, 6 runs (100 atoms): 639 to 2,235 s each on 16 vCPUs (AMD EPYC, Intel Xeon).", "HSE06 levels in VASP, 4 runs (100 atoms): 131 to 230 s each on 16 vCPUs (AMD EPYC, Intel Xeon).", "r²SCAN optical spectrum in VASP, 4 runs (100 atoms): 498 to 763 s each on 16 vCPUs (AMD EPYC, Intel Xeon).", "r²SCAN response to a field in VASP, with no result, 3 runs: 98 to 4,733 s each on 16 vCPUs (AMD EPYC, Intel Xeon)."]}